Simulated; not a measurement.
{"material": "P6/mmm MgB₂(10-11) on I4₁/amd Sn(101)", "family": "joints between two conductors", "design": {"substrate": "Sn", "film": "MgB2", "fit": 1}, "method": "One abrupt interface between two stoichiometric slabs in vacuum, at 0 K, with the film strained to the substrate. Indices are on the axes of each space group's standard setting. Each crystal was relaxed beforehand in r²SCAN+rVV10 in VASP. The learned potential PET-MAD ranked its faces and endings, and with D3 chose the arrangement, and but for magnetic metals and some other magnets set the film's thinning and inner displacements and each slab's far face, which DFT holds as they are. r²SCAN+rVV10 in our DFT code (PAW, 480 eV, dipole correction) relaxed up to 6 Å on each side of the interface, and the same atoms of each slab alone, for up to three pairs of endings. The values are those of the pair with the highest work of separation less the cost of its two cuts, which is the potential's less what the bare slabs gain in DFT.", "check_against_measurements": {"summary": "The works were compared with published values for 30 pairs. The 6 pairs of solid elements, whose values rest on estimated surface energies, were 0.27 J/m² off (root mean square), but the 24 of a metal on a carbide, nitride or boride, mostly measured as liquid drops and then raised by 28% (the median by which the solid metals' calculated surface energies exceed their liquids' measured surface tensions), were 1.3 J/m² too high on average, and their differences hardly beat predicting none (1.15 against 1.26 J/m²). The work functions of 41 faces, nearly all of elements, were 0.31 eV off, and 0.11 eV too low on average. Works between other compounds, and the distance, are unchecked. About a fifth of the library was added after this comparison: most of its magnets, ordered alloys and semimetals, every crystal of over 24 atoms, and those with Pr, Nd or a noble gas.", "properties": {"work of separation": {"bar": "missed, with an error in a change of 1.18 J/m², against a bar of 0.45 and 1.44 for predicting no change", "least_change_taken_as_resolved": "1.45 J/m²"}, "contact potential": {"bar": "missed, with an error in a change of 0.41 eV, against a bar of 0.30 and 0.82 for predicting no change", "least_change_taken_as_resolved": "0.45 eV"}}}, "warnings": ["Nothing tests how far the two crystals would react in time, or whether this interface could be grown. Other faces, endings or oxygen contents can give very different values."], "substrate": {"formula": "Sn", "space_group": "I4_1/amd", "lattice_lengths_A": [5.836, 5.836, 3.185], "face": "(101)", "cells_in_the_ending": 1, "outer_planes_before_relaxing": "Sn, Sn at 0.7 Å, Sn at 2.8 Å", "bare_work_function_eV": 4.19}, "film": {"formula": "MgB2", "space_group": "P6/mmm", "lattice_lengths_A": [3.068, 3.068, 3.491], "face": "(10-11)", "cells_in_the_ending": 1, "outer_planes_before_relaxing": "B, Mg at 0.4 Å, B at 0.7 Å, B at 2.1 Å", "on_the_relaxed_bare_face": "each element's outermost atom lies at a depth of 0.0 Å for B and 0.2 Å for Mg", "note": "The lattice lengths are the unstrained crystal's, and the bare levels the strained film's.", "bare_work_function_eV": 3.58}, "fit": "6 cells of MgB₂(10-11) on 4 of Sn(101), with [1-210] along [1-1-1], in 77.6 Å² and 148 atoms; the film is strained by +0.8% and −4.6% in the plane and +0.3% along its normal", "values": {"work_of_separation_J_per_m2": 1.51, "shortest_distance_across_A": 2.4, "contact_potential_eV": -0.6}, "standard_errors": {}, "definitions": {"work_of_separation_J_per_m2": "The energy to part the interface into two relaxed slabs, with the film still strained.", "shortest_distance_across_A": "The shortest distance between an atom of the substrate and one of the film.", "contact_potential_eV": "The film's work function less the substrate's, on the bare faces that join."}, "search": ["the learned potential PET-MAD, with D3's dispersion, relaxed 32 placings, and has a work of separation of 1.65 J/m² for this one", "Sn ends, before relaxing and in one cell of its face, in Sn, Sn at 0.7 Å, Sn at 2.8 Å", "MgB₂ ends, before relaxing and in one cell of its face, in B, Mg at 0.4 Å, B at 0.7 Å, B at 2.1 Å"], "other_endings": [], "bonding": "shortest distance across 2.40 Å (B–Sn, the film's atom first); contacts within 1.17 times their covalent radii and 0.7 Å of both atoms' shortest: B–Sn 3.9 per nm² at 2.40–2.61 Å, Mg–Sn 10.3 per nm² at 2.94–3.19 Å", "structure": {"cell_A": [[-8.847, 0.0, 0.0], [3.277, -8.773, 0.0], [0.0, 0.0, 38.4]], "symbols": "Sn Sn Sn Sn Sn Sn Sn Sn Sn Sn Sn Sn Sn Sn Sn Sn Sn Sn Sn Sn Sn Sn Sn Sn Sn Sn Sn Sn Sn Sn Sn Sn Sn Sn Sn Sn Sn Sn Sn Sn B Mg B B Mg B B Mg B B Mg B B Mg B B Mg B B Mg B B Mg B B Mg B B Mg B B Mg B B Mg B B Mg B B Mg B B Mg B B Mg B B Mg B B Mg B B Mg B B Mg B B Mg B B Mg B B Mg B B Mg B B Mg B B Mg B B Mg B B Mg B B Mg B B Mg B B Mg B B Mg B B Mg B B Mg B B Mg B B Mg B", "substrate_atoms": 40, "positions_from_the_learned_potential_A": [[-0.46, -0.41, 6.87], [-3.28, -2.88, 7.48], [-1.58, -1.39, 9.54], [-4.36, -3.82, 10.21], [-2.7, -2.37, 12.34], [-0.49, -0.43, 13.04], [-3.81, -3.36, 15.1], [-1.66, -1.42, 15.91], [-5.52, -4.58, 18.21], [-3.12, -2.88, 18.26], [-5.46, -4.8, 6.87], [0.57, -7.27, 7.48], [-6.58, -5.77, 9.54], [-0.51, -8.21, 10.21], [1.15, -6.76, 12.34], [-5.49, -4.82, 13.04], [0.0, -7.76, 15.14], [-6.63, -5.79, 15.74], [-4.72, -0.29, 18.19], [0.89, -7.31, 18.26], [-4.89, -0.41, 6.87], [-7.7, -2.88, 7.48], [-6.0, -1.39, 9.54], [0.07, -3.82, 10.21], [-7.13, -2.37, 12.34], [-4.92, -0.43, 13.04], [0.48, -3.41, 15.24], [-6.05, -1.46, 15.71], [-0.64, -4.64, 18.14], [-7.56, -2.49, 18.55], [-1.04, -4.8, 6.87], [-3.85, -7.27, 7.48], [-2.15, -5.77, 9.54], [-4.93, -8.21, 10.21], [-3.28, -6.76, 12.34], [-1.06, -4.82, 13.04], [-4.53, -7.87, 15.24], [-2.32, -5.92, 15.61], [-5.3, -8.57, 18.16], [-3.13, -6.63, 18.6], [-3.16, -3.77, 31.53], [-1.78, -1.8, 31.4], [-1.68, -4.25, 31.13], [-1.65, -5.34, 29.6], [-3.22, -3.37, 29.17], [-1.81, -1.43, 28.91], [-1.78, -2.5, 27.49], [-1.69, -4.97, 27.12], [-3.25, -3.04, 26.79], [-3.21, -4.11, 25.38], [-1.82, -2.19, 25.05], [-1.73, -4.65, 24.68], [-3.33, -1.34, 23.28], [-3.25, -3.79, 22.96], [-1.84, -1.87, 22.59], [-1.8, -2.92, 21.14], [-3.36, -0.98, 20.83], [-3.29, -3.33, 20.57], [-0.21, -3.77, 31.53], [-7.67, -1.8, 31.4], [1.27, -4.25, 31.13], [1.3, -5.34, 29.6], [-0.27, -3.37, 29.17], [-7.71, -1.43, 28.91], [-7.68, -2.5, 27.49], [1.25, -4.97, 27.12], [-0.3, -3.04, 26.79], [-0.26, -4.11, 25.38], [-7.71, -2.19, 25.04], [1.22, -4.65, 24.68], [-0.38, -1.34, 23.28], [-0.3, -3.79, 22.97], [-7.74, -1.86, 22.57], [-7.71, -2.96, 21.12], [-0.44, -0.99, 20.85], [-0.34, -3.4, 20.5], [-1.52, -8.16, 31.53], [-0.14, -6.18, 31.4], [-0.05, -8.64, 31.13], [-3.29, -0.96, 29.6], [-1.58, -7.75, 29.17], [-0.17, -5.82, 28.91], [-0.14, -6.88, 27.49], [-3.33, -0.58, 27.12], [-1.61, -7.42, 26.79], [-1.57, -8.5, 25.38], [-0.18, -6.57, 25.05], [-3.36, -0.27, 24.68], [-1.71, -5.73, 23.28], [-1.61, -8.18, 22.98], [-0.22, -6.25, 22.59], [-0.22, -7.32, 21.16], [-1.73, -5.36, 20.88], [-1.67, -7.79, 20.53], [-6.11, -3.77, 31.53], [-4.72, -1.8, 31.4], [-4.63, -4.25, 31.13], [-4.6, -5.34, 29.6], [-6.17, -3.37, 29.17], [-4.76, -1.43, 28.91], [-4.73, -2.5, 27.49], [-4.64, -4.97, 27.12], [-6.2, -3.04, 26.79], [-6.16, -4.11, 25.38], [-4.77, -2.19, 25.05], [-4.67, -4.65, 24.69], [-6.28, -1.34, 23.27], [-6.2, -3.79, 22.97], [-4.8, -1.86, 22.59], [-4.76, -2.92, 21.17], [-6.3, -0.99, 20.85], [-6.21, -3.4, 20.52], [1.43, -8.16, 31.53], [-6.04, -6.18, 31.4], [2.9, -8.64, 31.13], [-0.34, -0.96, 29.6], [1.37, -7.75, 29.17], [-6.07, -5.82, 28.91], [-6.04, -6.88, 27.49], [-0.38, -0.58, 27.12], [1.34, -7.42, 26.79], [1.38, -8.5, 25.38], [-6.08, -6.57, 25.05], [-0.41, -0.27, 24.68], [1.24, -5.72, 23.28], [1.33, -8.17, 22.96], [-6.12, -6.25, 22.6], [-6.1, -7.3, 21.18], [1.22, -5.39, 20.8], [1.27, -7.73, 20.56], [-4.47, -8.16, 31.53], [-3.09, -6.18, 31.4], [-2.99, -8.64, 31.13], [-6.24, -0.96, 29.6], [-4.53, -7.75, 29.17], [-3.12, -5.82, 28.91], [-3.09, -6.88, 27.49], [-6.28, -0.58, 27.12], [-4.56, -7.42, 26.79], [-4.52, -8.5, 25.38], [-3.13, -6.58, 25.04], [-6.31, -0.27, 24.68], [-4.65, -5.73, 23.29], [-4.57, -8.18, 22.96], [-3.17, -6.25, 22.59], [-3.16, -7.34, 21.13], [-4.68, -5.37, 20.91], [-4.65, -7.77, 20.52]], "relaxed_positions_A": [[-0.46, -0.41, 6.87], [-3.28, -2.88, 7.48], [-1.58, -1.39, 9.54], [-4.36, -3.82, 10.21], [-2.7, -2.37, 12.34], [-0.49, -0.43, 13.04], [-3.78, -3.34, 15.06], [-1.59, -1.41, 15.85], [-5.46, -4.56, 18.16], [-3.07, -2.82, 18.19], [-5.46, -4.8, 6.87], [0.57, -7.27, 7.48], [-6.58, -5.77, 9.54], [-0.51, -8.21, 10.21], [1.15, -6.76, 12.34], [-5.49, -4.82, 13.04], [0.06, -7.77, 15.08], [-6.59, -5.78, 15.74], [-4.67, -0.23, 18.17], [0.9, -7.25, 18.22], [-4.89, -0.41, 6.87], [-7.7, -2.88, 7.48], [-6.0, -1.39, 9.54], [0.07, -3.82, 10.21], [-7.13, -2.37, 12.34], [-4.92, -0.43, 13.04], [0.56, -3.37, 15.15], [-5.98, -1.41, 15.75], [-0.64, -4.61, 18.12], [-7.52, -2.5, 18.42], [-1.04, -4.8, 6.87], [-3.85, -7.27, 7.48], [-2.15, -5.77, 9.54], [-4.93, -8.21, 10.21], [-3.28, -6.76, 12.34], [-1.06, -4.82, 13.04], [-4.42, -7.77, 15.16], [-2.19, -5.82, 15.68], [-5.34, -8.62, 18.02], [-3.21, -6.64, 18.56], [-3.16, -3.78, 31.6], [-1.77, -1.81, 31.47], [-1.68, -4.27, 31.2], [-1.65, -5.36, 29.67], [-3.21, -3.38, 29.25], [-1.81, -1.45, 28.99], [-1.78, -2.51, 27.56], [-1.69, -4.98, 27.19], [-3.25, -3.05, 26.86], [-3.2, -4.12, 25.45], [-1.81, -2.2, 25.08], [-1.73, -4.67, 24.72], [-3.33, -1.34, 23.3], [-3.25, -3.79, 22.98], [-1.86, -1.86, 22.6], [-1.8, -2.93, 21.11], [-3.37, -0.96, 20.8], [-3.3, -3.31, 20.57], [-0.21, -3.78, 31.6], [-7.67, -1.81, 31.47], [1.27, -4.27, 31.2], [1.3, -5.36, 29.67], [-0.26, -3.38, 29.25], [-7.7, -1.45, 28.99], [-7.68, -2.51, 27.56], [1.26, -4.98, 27.19], [-0.3, -3.05, 26.86], [-0.25, -4.12, 25.45], [-7.71, -2.2, 25.08], [1.22, -4.66, 24.72], [-0.38, -1.34, 23.28], [-0.29, -3.8, 22.98], [-7.75, -1.86, 22.57], [-7.72, -2.96, 21.08], [-0.44, -0.98, 20.78], [-0.35, -3.41, 20.49], [-1.52, -8.17, 31.6], [-0.13, -6.2, 31.47], [-0.04, -8.65, 31.2], [-3.29, -0.97, 29.67], [-1.58, -7.77, 29.25], [-0.17, -5.83, 28.99], [-0.14, -6.9, 27.56], [-3.33, -0.6, 27.19], [-1.61, -7.44, 26.86], [-1.56, -8.51, 25.45], [-0.18, -6.58, 25.09], [-3.37, -0.28, 24.72], [-1.71, -5.72, 23.3], [-1.61, -8.18, 23.0], [-0.23, -6.24, 22.6], [-0.22, -7.31, 21.15], [-1.74, -5.36, 20.84], [-1.67, -7.8, 20.54], [-6.11, -3.78, 31.6], [-4.72, -1.81, 31.47], [-4.63, -4.27, 31.2], [-4.6, -5.36, 29.67], [-6.16, -3.38, 29.25], [-4.75, -1.45, 28.99], [-4.73, -2.51, 27.56], [-4.64, -4.98, 27.19], [-6.2, -3.05, 26.86], [-6.15, -4.12, 25.45], [-4.76, -2.19, 25.09], [-4.68, -4.67, 24.72], [-6.29, -1.34, 23.29], [-6.2, -3.79, 22.98], [-4.81, -1.85, 22.61], [-4.77, -2.91, 21.15], [-6.31, -0.98, 20.81], [-6.21, -3.39, 20.49], [1.43, -8.17, 31.6], [-6.03, -6.2, 31.47], [2.91, -8.65, 31.2], [-0.34, -0.97, 29.67], [1.37, -7.77, 29.25], [-6.07, -5.83, 28.99], [-6.04, -6.9, 27.56], [-0.38, -0.6, 27.19], [1.34, -7.44, 26.86], [1.38, -8.51, 25.45], [-6.08, -6.58, 25.08], [-0.42, -0.28, 24.71], [1.24, -5.72, 23.3], [1.33, -8.18, 22.97], [-6.13, -6.24, 22.61], [-6.11, -7.3, 21.14], [1.21, -5.37, 20.76], [1.26, -7.72, 20.55], [-4.47, -8.17, 31.6], [-3.08, -6.2, 31.47], [-2.99, -8.65, 31.2], [-6.24, -0.97, 29.67], [-4.52, -7.77, 29.25], [-3.12, -5.83, 28.99], [-3.09, -6.9, 27.56], [-6.28, -0.6, 27.19], [-4.56, -7.44, 26.86], [-4.51, -8.51, 25.45], [-3.13, -6.59, 25.08], [-6.32, -0.28, 24.72], [-4.65, -5.72, 23.3], [-4.57, -8.19, 22.97], [-3.18, -6.25, 22.6], [-3.17, -7.34, 21.11], [-4.68, -5.37, 20.88], [-4.66, -7.77, 20.5]], "largest_force_eV_per_A": 0.039}, "run_times": ["structure search with the learned potential PET-MAD and D3 (148 atoms): 165 s on 16 vCPUs (Intel Xeon).", "r²SCAN+rVV10 relaxation of a slab in our DFT code, 3 runs (40 to 148 atoms): 36 to 185 s each on 16 vCPUs (AMD EPYC).", "r²SCAN+rVV10 single point of a slab in our DFT code, 3 runs (40 to 148 atoms): 41 to 214 s each on 16 vCPUs (AMD EPYC)."]}